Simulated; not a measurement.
{"formula": "Cu3NbTe2Se2", "space_group": "Cmm2", "property": "piezoelectric response", "method": {"name": "r²SCAN+rVV10, from the Berry phases and stresses of strained cells, the Born charges and the vibrations at Γ, at 0 K, with the response to a field in r²SCAN", "program": "dft", "known_error": "In our tests of r²SCAN on three crystals like wurtzite, d₃₃ was 2 to 20% from the measured one, and a soft crystal's coefficients, or those whose electrons' and atoms' parts largely cancel, can be much further off."}, "notes": ["The coefficients are the independent ones of one domain, in Voigt's notation, with x along a and y in the plane of a and b. e is for a held strain, and d for a free crystal. Both change sign in the inverted crystal.", "The values leave out spin–orbit coupling.", "The remaining notes are on the crystal's structure and ground state.", "r²SCAN+rVV10 puts Cu's and Ag's filled d levels too high, so such a compound's gap is typically 0.6 to 1.1 eV too narrow, and can close."], "caution": "Some of these results are doubtful; see the notes after them.", "values": {"largest_longitudinal_e_C_per_m2": 0.17, "largest_longitudinal_d_pC_per_N": 3.2, "largest_shear_d_pC_per_N": 5.7, "size_of_hydrostatic_d_pC_per_N": 1.8, "largest_longitudinal_g_mV_m_per_N": 43.1, "largest_thickness_coupling_k2_percent": 0.6, "largest_shear_thickness_coupling_k2_percent": 1.0, "largest_clamped_film_e31f_C_per_m2": 0.17, "largest_harvesting_figure_GPa": 0.38, "e_C_per_m2": {"e15": 0.1, "e24": -0.13, "e31": 0.01, "e32": -0.17, "e33": -0.02}, "d_pC_per_N": {"d15": 4.8, "d24": -5.7, "d31": 0.8, "d32": -2.9, "d33": 0.2}, "elastic_constants_GPa": {"C11": 88.5, "C12": 24.4, "C13": 21.4, "C22": 68.8, "C23": 19.6, "C33": 78.0, "C44": 23.3, "C55": 21.8, "C66": 29.0}}, "structure": {"cell": {"a": 8.076, "b": 8.251, "c": 5.742}, "sites": [["Cu", "2a", 0, 0, 0], ["Cu", "4c", 0.25, 0.25, 0.4865], ["Nb", "2a", 0, 0, 0.4936], ["Te", "4d", 0.2685, 0, 0.7588], ["Se", "4e", 0, 0.2421, 0.2472]], "relaxed_in": "r²SCAN+rVV10", "starting_structure": "a calculated one from the Materials Project"}, "ground_state": {"method": "r²SCAN+rVV10", "program": "dft", "energy_above_hull_meV_per_atom": 2, "magnetic_order": "none"}, "notes_on_the_results": {"notes": ["The longitudinal e is largest in size along (x, y, z) = (0.00, 0.81, 0.59), at −0.17 C/m². Of that, +0.12 comes from the electrons with the atoms held, and −0.29 from the atoms' shifts.", "A plate's most nearly longitudinal thickness vibration has a coupling k² of up to 0.6%, with the plate's normal along (x, y, z) = (0.00, 0.81, 0.58). Along it, the static permittivity with the cell held is 8.4, and the stiffness against stretching is 69 GPa. A shear thickness vibration's k² is up to 1.0%, with the normal along b. Its motion is along (x, y, z) = (0.00, 0.00, 1.00), with an e of 0.13 C/m² in size and a stiffness at zero field of 23.3 GPa. The static permittivity along that normal is 8.4.", "In a film that its substrate holds in the plane, the transverse coefficient e₃₁,f, which is the charge on its faces for a stretch in the plane, is up to 0.17 C/m² in size, with the film's normal along (x, y, z) = (0.22, 0.00, 0.97). With that normal, e₃₁,f is −0.17 C/m² for a stretch along (x, y, z) = (0.00, 1.00, 0.00), against −0.01 for one across that. Of the −0.17, +0.07 comes from the electrons with the atoms held, and −0.24 from the atoms' shifts, to which the vibration at 297 cm⁻¹ (54% Nb and 35% Se, by kinetic energy) gives −0.19. The harvesting figure e₃₁,f²/ε is up to 0.38 GPa, with the normal along (x, y, z) = (0.18, 0.00, 0.98), where the film's relative permittivity is 8.4.", "In size, the largest longitudinal d is 3.2 pC/N, along (x, y, z) = (0.00, 0.82, 0.57). The largest voltage coefficient g of a plate with electrodes on its faces, which is d over the free crystal's permittivity, both along its normal, is 43.1 mV m/N, along (x, y, z) = (0.00, 0.82, 0.57). The largest shear coefficient of any cut is 5.7 pC/N in size, with the field along b, and the shear in a plane that contains the field. The hydrostatic coefficient, which is the polarisation that an equal pressure on all sides gives, is 1.8 pC/N in size. For a field along the polar axis, in whichever sense gives the larger result, the least of the three principal strain coefficients is −0.8 pC/N. That is no further from zero than its error of 0.8 pC/N, so its sign isn't settled."]}, "run_times": {"this_property": ["r²SCAN+rVV10 finite-difference Γ-point phonons with their ground state (8 atoms, 96 k-points): 61 s on 16 vCPUs (AMD EPYC).", "r²SCAN DFPT permittivity and Born charges with their ground state (8 atoms, 96 k-points, further k-points of its own for the field's response): 31 s on 16 vCPUs (AMD EPYC).", "r²SCAN+rVV10 single point with Berry-phase polarisation, 7 runs (8 atoms, 6×6×6 k-mesh): 22 to 39 s each on 4 vCPUs (AMD EPYC), summing to 3.7 min.", "Together these used 39 vCPU-minutes."]}}